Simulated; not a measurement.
{"formula": "ZnIn", "space_group": "Pm-3m", "property": "relaxed structure and formation energy", "method": {"name": "r²SCAN", "program": "dft", "known_error": "On alloys and other crystals with few anions or none in our tests, it missed measured formation enthalpies by 0.05 eV per atom and volumes by 1.5% on average. Its competing phases and elements may have used any of our builds. Put on one zero, their energies agreed within 0.13 meV per atom in nine of ten, but about one magnetic run in fifty ended in another state."}, "notes": ["A learned potential took the relaxation's first steps, and DFT finished it. No distortion of lower symmetry was looked for, except any that an order of spins or orbitals brings, so the crystal may be unstable against one.", "The hull is built from a list of measured and predicted phases of these elements, in the same method. Most of those were relaxed by a learned potential and then loosely by DFT, which in a few left the potential's cell as it was.", "The states at the Fermi level are averaged over about 0.1 eV.", "The formation energy is relative to hcp Zn and tetragonal In."], "caution": "Some of these results are doubtful; see the notes after them.", "structure": {"cell": {"a": 3.459}, "sites": [["Zn", "1a", 0, 0, 0], ["In", "1b", 0.5, 0.5, 0.5]], "relaxed_in": "r²SCAN", "before_relaxation": {"source": "a guess, made by putting other elements into a known structure and scaling its cell", "space_group": "Pm-3m", "cell": {"a": 3.508}, "sites": [["Zn", "1a", 0, 0, 0], ["In", "1b", 0.5, 0.5, 0.5]]}}, "values": {"formation_energy_eV_per_atom": 0.172, "energy_above_hull_meV_per_atom": 181, "cohesive_energy_eV_per_atom": 1.76, "band_gap_eV": 0.0, "states_at_fermi_level_per_eV_per_atom": 0.37, "unenhanced_sommerfeld_coefficient_mJ_per_K2_per_mol_of_atoms": 0.88, "density_g_per_cm3": 7.23, "volume_Å3_per_atom": 20.69, "magnetic_order": "none", "dimensions_of_bonding": 3, "is_polar": false, "nearest_neighbours_Å": {"Zn–In": 3.0}, "neighbours": {"Zn": "8 In at 3.00 Å [cube]", "In": "8 Zn at 3.00 Å and 6 In at 3.46 Å"}, "shortest_distances_of_other_pairs_Å": {"Zn–Zn": 3.46}, "lowest_mixture_of_other_formulas": [{"formula": "ZnIn2", "space_group": "Fm-3m", "share_of_atoms": 0.75, "formation_energy_eV_per_atom": -0.011, "structure_is_from": "Alexandria"}, {"formula": "Zn", "share_of_atoms": 0.25}], "energy_above_that_mixture_meV_per_atom": 181}, "notes_on_the_results": {"notes": ["In a separate calculation of its elastic constants at 0 K, a strain lowered the structure's energy, so it came out mechanically unstable. These values are for it undistorted.", "Another structure of this formula, one from OQMD in space group P6_3/mmc, lies 157 meV per atom below the crystal. That structure has a formation energy of 0.015 eV per atom and 21.1 Å³ per atom, and is listed with 4 atoms in its primitive cell. On its own mesh of k-points, that structure's gap is zero in r²SCAN.", "No lower state came from starting with parallel spins."]}, "run_times": {"relaxation_and_ground_state": ["The learned potential PET-MAD, first guess at the structure, which DFT may not use (2 atoms): 13 s on 4 vCPUs (Intel Xeon).", "r²SCAN single point, 4 runs (2 atoms): from 7 s (256 k-points, spin-polarised) to 14 s (1,372 k-points, spin-polarised, light settings) on 4 vCPUs (Intel Xeon), summing to 43 s.", "r²SCAN relaxation, 2 runs (2 atoms): 11 s (2,916 k-points, 5 steps) and 25 s (5,324 k-points, 4 steps) on 4 vCPUs (Intel Xeon).", "r²SCAN single point with band energies (2 atoms, 11×11×11 k-mesh, bands at 190 k-points): 7 s on 4 vCPUs (Intel Xeon).", "Together these used 6.6 vCPU-minutes."]}}